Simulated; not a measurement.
{"formula": "Ba3Co2Sn7", "space_group": "Cmmm", "property": "Mössbauer parameters", "of": {"nucleus": "119Sn"}, "method": {"name": "r²SCAN", "program": "dft", "known_error": "In our tests its isomer shifts missed 27 measured ones by 0.12 mm/s on average, and its splittings were typically a quarter off, and too large for tin(II)."}, "notes": ["The parameters are for atoms at rest. Velocities are for the γ ray of 23.87 keV. The splitting has the sign of eQVzz, for the excited level's tabulated quadrupole moment Q of −132 mb (Stone, IAEA, INDC(NDS)-0833, 2021). A site's number counts its element's sites in the structure's order.", "The hyperfine field rests on the calculated magnetic order, leaves out its orbital and dipolar parts, and isn't given as a value. At Sb in Pd₂MnSb it was 15% too large (Phys. Rev. C 13, OSTI 7362589).", "The isomer shift is against CaSnO₃ or SnO₂, from the density at the nucleus by a straight line that is fitted to the measured shifts of 27 sites. How well it ranks similar crystals hasn't been tested.", "Spin–orbit coupling is left out, which can move the gradients at and beside Sn. In our tests it moved some heavy elements' by next to nothing, and Bi's in Bi₂Se₃ by over half.", "The gradients are those of the magnetic state, whose order, uneven filling of the orbitals or slight distortion can give a site a gradient or an asymmetry that the structure's symmetry forbids.", "The remaining notes are on the crystal's structure and ground state.", "r²SCAN puts the magnetic metals Cr, Fe and Co too low in energy beside many of their compounds, so one that has been made can seem unstable, most of all where that element is among its competing phases. r²SCAN puts grey tin, the reference for Sn, about 0.1 eV per atom too far below white tin, the metal (against the real difference in Mehl et al., arXiv:2010.07168). So a metal's formation energy can be about 0.1 eV too high for each Sn atom, as our fit to measured intermetallics also finds, with a wide scatter. That changes its energy above the hull only where elemental Sn is a competing phase.", "r²SCAN can give a metal moments that are too large, or that the real one lacks, and can choose the wrong order."], "values": {"sites": {"Sn1": {"isomer_shift_mm_per_s": 2.66, "quadrupole_splitting_mm_per_s": -0.93, "Vzz_1e21_V_per_m2": 11.2, "asymmetry": 0.19, "Vzz_axis": "along b", "contact_hyperfine_field_T": null}, "Sn2": {"isomer_shift_mm_per_s": 2.06, "quadrupole_splitting_mm_per_s": -1.37, "Vzz_1e21_V_per_m2": 15.5, "asymmetry": 0.66, "Vzz_axis": "along a", "contact_hyperfine_field_T": null}, "Sn3": {"isomer_shift_mm_per_s": 2.25, "quadrupole_splitting_mm_per_s": -2.17, "Vzz_1e21_V_per_m2": 26.0, "asymmetry": 0.2, "Vzz_axis": "along c", "contact_hyperfine_field_T": null}, "Sn4": {"isomer_shift_mm_per_s": 2.26, "quadrupole_splitting_mm_per_s": -1.68, "Vzz_1e21_V_per_m2": 20.2, "asymmetry": 0.12, "Vzz_axis": "along a", "contact_hyperfine_field_T": null}}, "mean_isomer_shift_mm_per_s": 2.26}, "structure": {"cell": {"a": 4.761, "b": 28.662, "c": 4.918}, "sites": [["Ba", "2a", 0, 0, 0], ["Ba", "4j", 0, 0.3159, 0.5], ["Co", "4i", 0, 0.1279, 0], ["Sn", "2c", 0.5, 0, 0.5], ["Sn", "4i", 0, 0.2182, 0], ["Sn", "4i", 0, 0.4091, 0], ["Sn", "4j", 0, 0.0884, 0.5]], "relaxed_in": "r²SCAN", "starting_structure": "a calculated one from the Alexandria database"}, "ground_state": {"method": "r²SCAN", "program": "dft", "energy_above_hull_meV_per_atom": 169, "magnetic_order": "antiferromagnetic"}, "notes_on_the_results": {"notes": ["At Sn1 the calculation gives a contact hyperfine field of size 0.3 T.", "At Sn2 the calculation gives a contact hyperfine field of size 7.6 T.", "At Sn3 the calculation gives a contact hyperfine field of size 0.4 T.", "At Sn4 the calculation gives a contact hyperfine field of size 6.8 T.", "By Löwdin's projections, Sn2's valence shell holds 1.40 s and 2.85 p electrons, of which the p orbital along the axis of Vzz holds 0.81 electrons, and the two across it 1.02 each on average; Sn3's valence shell holds 1.49 s and 2.63 p electrons, of which the p orbital along the axis of Vzz holds 0.70 electrons, and the two across it 0.97 each on average; Sn4's valence shell holds 1.50 s and 2.64 p electrons, of which the p orbital along the axis of Vzz holds 0.73 electrons, and the two across it 0.95 each on average. These counts move charge from anions to cations, so they compare only between sites with like neighbours, and to about 0.03 electron. In our tests such counts followed large changes of a gradient, but not always those of about 10%. In a few test crystals an s electron was worth about +3.6 mm/s of shift, and a p electron −0.4."]}, "run_times": {"this_property": ["r²SCAN single point with electric field gradients, 2 runs (24 atoms, spin-polarised): 3.0 min (144 k-points) and 4.5 min (294 k-points) on 16 vCPUs (Intel Xeon).", "r²SCAN single point (24 atoms, 144 k-points, spin-polarised): 4.4 min on 16 vCPUs (Intel Xeon).", "Together these used 3.2 vCPU-hours."]}}